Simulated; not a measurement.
{"formula": "K3Po2S", "space_group": "P-62m", "property": "optical response and colour of a metal", "method": {"name": "r²SCAN+rVV10", "program": "dft", "known_error": "In our tests on 21 metals, its reflectance near 633 nm missed the measured one by 4 percentage points in the median, but by 19 to 28 in copper, TiN and AuAl₂, and in an earlier test by 38 in VN."}, "notes": ["The spectrum is that of independent particles, without local fields or spin–orbit coupling. The free electrons' damping isn't calculated, but taken as 0.1 eV. The transitions between bands are smeared by 0.1 eV, and their lifetimes, which would smooth peaks and dips, are left out.", "The lowest plasmon is taken as the first energy at which ε₁ rises through zero with an ε₂ under 2, or under 5 if that zero is sharp. The strongest peak of energy loss can lie far higher.", "The remaining notes are on the crystal's structure and ground state.", "Nearly all the compounds of Po from which the hull is built are copies of like elements' compounds, so a missing competing phase is likelier than usual."], "caution": "Some of these results are doubtful; see the notes after them.", "values": {"unscreened_plasma_energy_of_free_electrons_eV": 3.57, "least_unscreened_plasma_energy_over_polarisations_eV": 0.41, "polarisation_of_plasmon_and_onset": "along c", "lowest_plasmon_eV": 2.95, "interband_onset_eV": 3.18, "width_of_clear_window_above_plasmon_eV": 0.23, "reflectance_percent": {"450 nm": 32, "550 nm": 38, "633 nm": 38, "650 nm": 38}, "permittivity_at_633_nm": {"ε1": 0.51, "ε2": 0.29}, "dip_in_reflectance": {"wavelength_nm": 400, "reflectance_percent": 10}, "interband_ε2": {"0.5 eV": 0.69, "0.75 eV": 0.06, "1 eV": 0.04, "1.25 eV": 0.16, "1.5 eV": 0.25, "2 eV": 0.11, "3 eV": 0.21, "5 eV": 3.9}, "colour_CIELAB": {"L*": 68, "a*": -4, "b*": 10, "C*": 10}, "sunlight_absorbed_by_an_opaque_piece_percent": 65, "daylight_through_a_10_nm_film_percent": 82, "width_of_hyperbolic_range_eV": 2.35, "absorption_of_a_small_sphere_in_water_um2_per_um3": {"400 to 700 nm": 27, "700 to 1350 nm": 0.86}, "mean_interband_ε2_from_800_to_2500_nm": 0.14}, "structure": {"cell": {"a": 9.232, "c": 6.418}, "sites": [["K", "3f", 0.2893, 0, 0], ["K", "3g", 0.6821, 0, 0.5], ["Po", "4h", "1/3", "2/3", 0.2468], ["S", "2e", 0, 0, 0.3326]], "relaxed_in": "r²SCAN+rVV10", "starting_structure": "a guess, made by putting other elements into another crystal's structure, with its cell estimated from like compounds, by learned potentials and a fit to DFT's volumes"}, "ground_state": {"method": "r²SCAN+rVV10", "program": "dft", "energy_above_hull_meV_per_atom": 49, "magnetic_order": "none"}, "notes_on_the_results": {"notes": ["A reflectance is a flat surface's at normal incidence, and the colour is that of its mirror reflection in daylight. They and ε are means over polarisations. The film is free-standing, and the sunlight is AM1.5G. The sphere is far smaller than the wavelength, and a value for a range is a mean over photon energy. The dip is the lowest clear local minimum from 390 to 750 nm, and its place is only rough.", "The crystal is so anisotropic that the film is calculated from the whole tensor of ε, and not from its mean. The film's value is the daylight that passes through flat grains which are much wider than the wavelength, averaged over all their orientations, for unpolarised light that falls face on. A single crystal 10 nm thick would pass 58 to 95%, depending on its orientation. A film whose grains are far smaller than its thickness would pass 75%, by Bruggeman's effective medium. We haven't tested either model of the grains against a measured film, and grains of a size between them can give a value outside both.", "The free electrons' plasma energy is 3.57 eV (0.4 across c and 6.2 along c). The plasmon is given for light polarised along c, where the crystal conducts best. With the transitions between bands, the lowest plasmon lies at 2.95 eV, where that polarisation's ε₁ rises through zero and ε₂, with the free electrons' part, is 0.41. By axis, the lowest plasmons are: none under 8 eV (a zero at 0.27 eV is too damped) across c and 2.95 eV along c.", "Up to 8 eV, the mean ε₂ of the transitions between bands has local peaks of 0.25 at 1.5 eV and 5.7 at 5.8 eV. For light polarised along c, the ε₂ of the transitions between bands first reaches 1 at 3.18 eV. It stays under 1 from the plasmon up to 3.18 eV, which is a clear window of 0.23 eV.", "At 633 nm, by axis, ε is 4.0 + 0.03i across c and −6.5 + 0.82i along c. Depending on the polarisation, it reflects 11% across c and 92% along c, a contrast of 81 points.", "Between 0.5 and 5 eV, a small sphere of it in water absorbs with its most prominent peak at 2.31 eV, where its cross-section for each volume is 173 μm² per μm³ and ε is −3.5 + 0.48i for the polarisation that absorbs most. The sphere's plasmon needs ε₁ near −3.5 and a small ε₂.", "From 0.52 eV to 2.87 eV the crystal is hyperbolic: ε₁ is negative for one polarisation and positive for another, and in both larger in size than ε₂. The loss matters least at 1.12 eV, where ε is 3.4 + 0.02i across c and −26 + 2.8i along c. Its lower end is set by the positive ε₁, and just beyond it ε is 0.69 + 0.96i across c. Its upper end is set by the negative ε₁, and just beyond it ε is −0.37 + 0.39i along c.", "Its free electrons move almost only along one direction. Such a metal often opens a gap by a Peierls distortion, which needs a larger cell or less symmetry than the relaxation allows.", "The remaining notes are on the crystal's structure and ground state.", "Spin–orbit coupling takes the ground state's density of states at the Fermi level from 0.42 to 0.28 per eV per atom."]}, "run_times": {"this_property": ["r²SCAN+rVV10 single point with independent-particle optics (12 atoms, 175 k-points, 124 empty bands, k·p interpolation between the k-points): 35 min on 16 vCPUs (AMD EPYC)."]}}